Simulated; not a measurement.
{"formula": "K3Fe2Cl9", "space_group": "P-3m1", "property": "magnetic ground state among collinear orders", "method": {"name": "r²SCAN+U+rVV10 (U = 2.5 eV on Fe)", "program": "dft", "known_error": "On oxides and halides with a U in our tests, it told rightly whether a magnet has a net moment or is an antiferromagnet in 158 of 184, missed measured ordered moments by 0.3 μB on average, and gave an order to 10 of 11 that really have none. Its competing phases and elements may have used any of our builds. Put on one zero, their energies agreed within 0.13 meV per atom in nine of ten, but about one magnetic run in fifty ended in another state."}, "notes": ["The moments are spins alone, and a site's is that within a sphere whose radius is about 0.4 of its atom's shortest bond.", "A label such as Cl2 counts that element's sites, in the structure's order.", "In our tests on five chlorides and bromides, the gap in r²SCAN with a U was up to 1.5 eV too narrow."], "caution": "Some of these results are doubtful; see the notes after them.", "structure": {"cell": {"a": 6.837, "c": 8.457}, "sites": [["K", "1a", 0, 0, 0], ["K", "2d", "1/3", "2/3", 0.344], ["Fe", "2d", "1/3", "2/3", 0.8145], ["Cl", "3e", 0.5, 0, 0], ["Cl", "6i", 0.1689, 0.8311, 0.6748]], "relaxed_in": "r²SCAN+U+rVV10 (U = 2.5 eV on Fe)", "starting_structure": "a calculated one from the Alexandria database"}, "values": {"magnetic_order": "antiferromagnetic", "kind_of_order_is_decided_in_this_method": true, "net_moment_μB_per_formula_unit": 0.0, "site_moments_μB": {"Fe": [3.96, -3.96], "Cl2": [0.14, -0.14]}, "list_of_orders": [{"order": "the ground state's order (spins opposed in all of the Fe–Fe pairs at 5.07 Å and all at 6.62 Å)", "energy_meV_per_magnetic_atom": -82}, {"order": "spins opposed in all of the Fe–Fe pairs at 5.07 Å and none at 6.62 Å", "energy_meV_per_magnetic_atom": -78}, {"order": "spins opposed in 2/3 of the Fe–Fe pairs at 5.07 Å and 2/3 at 6.62 Å", "energy_meV_per_magnetic_atom": -63}, {"order": "spins opposed in 2/3 of the Fe–Fe pairs at 5.07 Å and 1/3 at 6.62 Å", "energy_meV_per_magnetic_atom": -62}, {"order": "parallel spins", "energy_meV_per_magnetic_atom": 0}]}, "ground_state": {"method": "r²SCAN+U+rVV10", "program": "dft", "energy_above_hull_meV_per_atom": 2}, "notes_on_the_results": {"notes": ["By their coarse meshes of k-points, the list's energies can be several meV off.", "Spins are opposed in all of the Fe–Fe pairs at 5.04 Å and in all at 6.62 Å. The spins form alternating (001) layers, 3.1 to 5.3 Å apart. The pairs that Cl bridges at over 140° are Fe–Cl–Fe at 5.04 Å (180°), all opposed.", "This is the lowest state found from nine collinear starts. The list's distances and energies, per Fe, are from rougher runs with fewer k-points, on the structure relaxed from parallel spins. With the two compared states relaxed and with the full k-points, this state lies 84 meV per Fe below parallel spins. The list leaves out further states, from −38 up."]}}